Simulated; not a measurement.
{"formula": "Mg3(AsO4)2", "space_group": "I-4", "property": "elastic stiffness", "method": {"name": "r²SCAN, from the stresses under strains of about 1% with the atoms relaxed, at 0 K", "program": "dft", "known_error": "In our tests of r²SCAN on semiconductors and insulators without moments, the bulk modulus was typically 6% from the measured one (167 crystals), and the shear modulus 4%, mostly too high (57)."}, "notes": ["The constants are the independent ones, in Voigt's notation, with x along a and y in the plane of a and b.", "The first three moduli are a polycrystal's, as Hill's means of Reuss's and Voigt's bounds, and they give the sound speeds and the Debye temperature. The hydrostatic bulk modulus is a single crystal's, in the limit of zero pressure. The minimum conductivity is Cahill's estimate of what vibrations alone would carry in the same solid fully disordered, at high temperature, and isn't the crystal's.", "An elastically stable crystal can still have unstable vibrations.", "The remaining notes are on the crystal's structure and ground state.", "The gap in r²SCAN is typically 20 to 30% too narrow, by our tests."], "caution": "The crystal's structure or ground state is in some doubt; see the notes after the results.", "structure": {"cell": {"a": 6.799, "c": 18.843}, "sites": [["Mg", "2a", 0, 0, 0], ["Mg", "4e", 0, 0, 0.2712], ["Mg", "4f", 0, 0.5, 0.0224], ["Mg", "8g", 0.2437, 0.247, 0.374], ["As", "2b", 0, 0, 0.5], ["As", "2c", 0, 0.5, 0.25], ["As", "8g", 0.1541, 0.7519, 0.8744], ["O", "8g", 0.0064, 0.2769, 0.9456], ["O", "8g", 0.0101, 0.2034, 0.8096], ["O", "8g", 0.0414, 0.2705, 0.0976], ["O", "8g", 0.0479, 0.2191, 0.644], ["O", "8g", 0.051, 0.2923, 0.2951], ["O", "8g", 0.0598, 0.2096, 0.4569]], "relaxed_in": "r²SCAN", "starting_structure": "a calculated one from the Materials Project"}, "values": {"bulk_modulus_GPa": 119, "shear_modulus_GPa": 62.6, "young_modulus_GPa": 160, "poisson_ratio": 0.28, "elastically_stable": true, "elastic_constants_GPa": {"C11": 225, "C12": 93.3, "C13": 81.2, "C33": 141, "C44": 67.1, "C66": 73.8, "C16": 4.9}, "density_g_per_cm3": 4.01, "hydrostatic_bulk_modulus_GPa": 115, "bulk_modulus_bounds_GPa": [115, 123], "shear_modulus_bounds_GPa": [61.1, 64.0], "universal_anisotropy_index": 0.3, "bulk_over_shear_modulus": 1.9, "young_moduli_along_x_y_z_GPa": [166, 166, 99.8], "linear_compressibilities_along_x_y_z_per_TPa": [1.89, 1.89, 4.91], "longitudinal_sound_speed_km_per_s": 7.1, "transverse_sound_speed_km_per_s": 3.95, "mean_sound_speed_km_per_s": 4.4, "debye_temperature_K": 586, "minimum_lattice_thermal_conductivity_W_per_m_K": 1.7}, "ground_state": {"method": "r²SCAN", "program": "dft", "energy_above_hull_meV_per_atom": 0, "magnetic_order": "none"}, "notes_on_the_results": {"notes": ["The remaining notes are on the crystal's structure and ground state.", "Only estimates put some other structures of this formula higher, so one may still be lower. They rest partly on a stored DFT result in the DFT code's r²SCAN+D3, shifted by a fit to the scale of the DFT code's r²SCAN, and partly on structures that a learned potential relaxed, and DFT didn't."]}, "run_times": {"this_property": ["r²SCAN relaxation in a fixed cell for the elastic constants, 5 runs (39 atoms, 75 k-points): from 38 s (3 steps) to 3.1 min (5 steps) on 16 vCPUs (Intel Xeon), summing to 9.4 min."]}}